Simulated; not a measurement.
{"formula": "MgCd2ZnTe4", "space_group": "I-4", "property": "Seebeck coefficient against doping and temperature", "of": {"carriers": "electrons"}, "method": {"name": "Boltzmann equation at a constant relaxation time, on HSE06's bands with spin–orbit coupling, as our own script fitted them to its levels and r²SCAN's", "program": "The DFT code and BoltzTraP2 26.3.1"}, "notes": ["BoltzTraP2 interpolated the bands from 148 k-points that symmetry leaves distinct, and misses further points near the edges by about 1 meV.", "Each mass is that of one parabolic band with as many electrons and the same conductivity or Seebeck coefficient.", "The values without an axis are for grains of all orientations side by side.", "While one sign of carrier conducts, the coefficient depends on how the relaxation time changes with energy, and not on its length. The second set of values has scattering in proportion to the density of states, which in doped crystals missed measurements by more, nearly always falling short, and sometimes had the wrong sign.", "Doping only moves the Fermi level in the static crystal's bands, which is crude at 10²¹ per cm³. Phonon drag and polarons are left out, and whether the crystal can be so doped or so heated isn't calculated.", "The remaining notes are on the crystal's structure and ground state.", "The gap in r²SCAN+rVV10 is typically 20 to 30% too narrow, by our tests.", "With spin–orbit coupling a gap in r²SCAN+rVV10 is usually too narrow, so it needn't be nearer the real one than the gap without."], "caution": "Some of these results are doubtful; see the notes after them.", "values": {"net_doping_per_cm3": [1e+18, 1e+19, 1e+20, 1e+21], "seebeck_coefficient_microvolt_per_K": {"300 K": [-237, -84, -23, null], "600 K": [-327, -148, -51, null], "900 K": [-384, -198, -85, null]}, "seebeck_coefficient_with_scattering_by_density_of_states_microvolt_per_K": {"300 K": [-188, -50, -2, null], "600 K": [-271, -99, -2, null], "900 K": [-322, -138, -8, null]}, "seebeck_coefficient_by_axis_microvolt_per_K": {"a": {"300 K": [-237, -84, -23, null], "600 K": [-327, -149, -52, null], "900 K": [-385, -199, -86, null]}, "c": {"300 K": [-237, -84, -23, null], "600 K": [-326, -148, -50, null], "900 K": [-383, -197, -81, null]}}, "conductivity_over_relaxation_time_1e18_per_ohm_m_s": {"300 K": [0.2, 1.9, 13, null], "600 K": [0.19, 1.8, 12, null], "900 K": [0.17, 1.6, 12, null]}, "conductivity_over_relaxation_time_by_axis_1e18_per_ohm_m_s": {"a": {"300 K": [0.2, 1.9, 13, null], "600 K": [0.19, 1.8, 13, null], "900 K": [0.18, 1.7, 12, null]}, "c": {"300 K": [0.2, 1.8, 12, null], "600 K": [0.18, 1.7, 12, null], "900 K": [0.17, 1.6, 12, null]}}, "fermi_level_above_the_conduction_band_bottom_eV": {"300 K": [0.0, 0.12, 0.46, null], "600 K": [-0.06, 0.1, 0.45, null], "900 K": [-0.15, 0.06, 0.42, null]}, "conductivity_mass_in_electron_masses": {"300 K": [0.14, 0.15, 0.22, null], "600 K": [0.15, 0.16, 0.23, null], "900 K": [0.16, 0.17, 0.23, null]}, "seebeck_mass_in_electron_masses": {"300 K": [0.13, 0.14, 0.16, null], "600 K": [0.14, 0.14, 0.19, null], "900 K": [0.14, 0.15, 0.21, null]}, "highest_power_factor_over_relaxation_time_1e10_W_per_m_K2_s": {"300 K": 1.4, "600 K": 3.9, "900 K": 11}, "doping_at_that_power_factor_per_cm3": {"300 K": 4e+18, "600 K": 1e+19, "900 K": 1e+20}, "seebeck_coefficient_at_that_power_factor_microvolt_per_K": {"300 K": -131, "600 K": -136, "900 K": -83}, "with_a_coefficient_of_at_least_100_microvolt_per_K": {"highest_power_factor_over_relaxation_time_1e10_W_per_m_K2_s": {"900 K": 7.5}, "doping_at_that_power_factor_per_cm3": {"900 K": 5e+19}, "seebeck_coefficient_at_that_power_factor_microvolt_per_K": {"900 K": -100}}, "gap_of_these_bands_eV": 1.86}, "structure": {"cell": {"a": 6.387, "c": 12.766}, "sites": [["Mg", "2a", 0, 0, 0], ["Cd", "2b", 0, 0, 0.5], ["Cd", "2c", 0, 0.5, 0.25], ["Zn", "2d", 0, 0.5, 0.75], ["Te", "8g", 0.2345, 0.2593, 0.8711]], "relaxed_in": "r²SCAN+rVV10", "starting_structure": "a calculated one from the Open Quantum Materials Database"}, "ground_state": {"method": "r²SCAN+rVV10", "program": "dft", "energy_above_hull_meV_per_atom": 8, "magnetic_order": "none"}, "notes_on_the_results": {"notes": ["The bands are r²SCAN's, corrected by a fit to HSE06's own levels at 35 k-points. Near the edges the fit misses a point that is left out of it by about 1 meV, on average.", "The bands have a gap of 1.86 eV, against a gap of 1.53 eV in r²SCAN with spin–orbit coupling.", "Within 0.3 eV of their bottom, the conduction bands have minima at Γ (one valley).", "A null Seebeck coefficient at one doping is where the Fermi level would lie over 0.5 eV beyond the gap, which wasn't calculated.", "The highest power factor is sought among the dopings of 10¹⁷ to 10²¹ per cm³ that give the coefficient the carriers' own sign, and leave the Fermi level within 0.5 eV of the gap. At 900 K it is still rising at one of those limits. At 900 K its coefficient is under 100 μV/K in size, so the carriers' own conduction of heat would leave a poor thermoelectric."], "on_the_method": {"known_error": "In our only tests with gaps over 1 eV in r²SCAN, on three oxides and TiCoSb, whose gaps reach 2.2 eV, it fell short of all 14 measured coefficients, typically by a third."}}, "run_times": {"this_property": ["r²SCAN single point, 2 runs (8 atoms): 14 s (128 k-points) and 20 s (32 k-points) on 4 vCPUs.", "r²SCAN single point with band energies (8 atoms, 32 k-points, bands at 49 k-points): 5 s on 16 vCPUs (AMD EPYC).", "r²SCAN single point with band energies (8 atoms, 32 k-points, bands at 13 k-points): 12 s on 4 vCPUs (Intel Xeon 6975P-C).", "r²SCAN+SOC single point with band energies, 4 runs (8 atoms, 32 k-points): from 16 s (bands at 24 k-points) to 39 s (bands at 94 k-points) on 16 vCPUs (AMD EPYC), summing to 98 s.", "r²SCAN+SOC single point with band energies (8 atoms, 32 k-points, bands at 5 k-points): 26 s on 4 vCPUs (AMD EPYC).", "Gaussian-process model of a hybrid's correction to the bands, 3 runs: 1 s each on 4 vCPUs (AMD EPYC), summing to 3 s.", "HSE06+SOC single point with band energies, 2 runs (8 atoms, 16 k-points, light settings): 3.8 min (bands at 18 k-points) and 6.8 min (bands at 12 k-points) on 16 vCPUs.", "BoltzTraP2, band interpolation and Boltzmann transport (8 atoms, 12 bands, 148 irreducible k-points): 7 s on 4 vCPUs (AMD EPYC).", "BoltzTraP2, band interpolation and search for valleys (8 atoms, 12 bands, 148 irreducible k-points): 6 s on 4 vCPUs (AMD EPYC).", "Together these used 3.4 vCPU-hours."]}}